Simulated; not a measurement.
{"formula": "AgTaO3", "space_group": "R-3c", "property": "dielectric response", "method": {"name": "r²SCAN perturbation theory, at 0 K", "program": "dft", "known_error": "In our tests against measurements, in r²SCAN, electronic permittivities over 5, in transition metals' compounds, were typically 16% too high (12 crystals)."}, "notes": ["The indices and the reflectance, at normal incidence, hold well below the gap and above the vibrations, and the polarisability is by Clausius and Mossotti's relation. A single permittivity is a mean over directions, and the single index and the reflectance follow from the mean electronic permittivity. The principal indices are listed lowest first, and the birefringence is their spread.", "Tensors have x along a and y in the plane of a and b, and a Born tensor is that of the atom at its site's listed position, with a row for each direction of the field.", "The listed frequencies are harmonic, at Γ and transverse, with each degenerate set given once, and a negative one is imaginary. Stability away from Γ wasn't calculated.", "The values leave out spin–orbit coupling.", "The remaining notes are on the crystal's structure and ground state.", "r²SCAN puts Cu's and Ag's filled d levels too high, so such a compound's gap is typically 0.8 to 1.5 eV too narrow, and can close."], "caution": "Some of these results are doubtful; see the notes after them.", "structure": {"cell": {"a": 5.522, "c": 13.763}, "sites": [["Ag", "6a", 0, 0, 0.25], ["Ta", "6b", 0, 0, 0], ["O", "18e", 0.442, 0, 0.25]], "relaxed_in": "r²SCAN", "starting_structure": "a calculated one from the Materials Project"}, "values": {"static_permittivity": null, "electronic_permittivity": 5.94, "ionic_permittivity": null, "refractive_index": 2.44, "principal_refractive_indices": [2.435, 2.438, 2.438], "birefringence": 0.003, "reflectance_below_the_gap": 0.175, "electronic_polarisability_Å3_per_formula_unit": 8.99, "static_permittivity_tensor": null, "electronic_permittivity_tensor": [[5.94, 0, 0], [0, 5.94, 0], [0, 0, 5.93]], "born_charges_e": [{"site": "Ag", "mean": 1.41, "tensor": [[1.42, 0, 0], [0, 1.42, 0], [0, 0, 1.37]]}, {"site": "Ta", "mean": 8.6, "tensor": [[8.55, -0.66, 0], [0.66, 8.55, 0], [0, 0, 8.7]]}, {"site": "O", "mean": -3.33, "tensor": [[-1.91, 0, 0], [0, -4.74, -2.15], [0, -2.2, -3.36]]}], "infrared_active_frequencies_cm-1": [-14, 45, 82, 129, 206, 258, 507, 524], "permittivity_that_each_adds": null, "other_optical_frequencies_cm-1": [73, 79, 101, 219, 234, 282, 395, 422, 584, 927], "highest_polar_longitudinal_frequency_cm-1": 769}, "ground_state": {"method": "r²SCAN", "program": "dft", "energy_above_hull_meV_per_atom": 0, "magnetic_order": "none"}, "notes_on_the_results": {"notes": ["The static permittivity is too unsure to count as a result. A polar vibration, at 14i cm⁻¹, is too near zero to tell whether the crystal would distort, since for such a vibration a real frequency under 46 cm⁻¹ can't be told from an imaginary one. From the electrons and the real vibrations alone, the static permittivity would be 501 in the plane of a and b and 44.1 along c, with a mean of 349.", "The lowest optical vibration's kinetic energy is 64% O and 32% Ta, and the highest one's 100% O.", "The structure's symmetry forbids piezoelectricity."]}, "run_times": {"this_property": ["r²SCAN DFPT Γ-point phonons, permittivity and Born charges with their ground state (10 atoms, 5×5×5 k-mesh, further k-points of its own for the field's response): 20 s on 16 vCPUs (AMD EPYC).", "r²SCAN DFPT Γ-point phonons with their ground state (10 atoms, 8×8×8 k-mesh): 35 s on 16 vCPUs (AMD EPYC).", "Together these used 15 vCPU-minutes."]}}